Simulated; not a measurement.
{"formula": "Ba2EuSbO6", "space_group": "Fm-3m", "property": "Bader charges", "method": {"name": "r²SCAN, with Bader's analysis of the density", "program": "our DFT code", "known_error": "In our tests on over 100 crystals, our DFT code's and VASP's mean charges of an element differed by 0.01 e in the median, and by about 0.3 e at most, in perchlorates, where our DFT code's match a calculation with all the electrons."}, "notes": ["A Bader charge is not an oxidation state: in a salt it's usually smaller, and in an alloy it also counts how the atoms share the space.", "Our own script averages the atoms' charges, and gives any maximum of the density on a bond between two like atoms of a non-metal or metalloid to those atoms.", "The values leave out spin–orbit coupling.", "The remaining notes are on the crystal's structure and ground state.", "r²SCAN puts Eu's filled 4f levels too high, which narrows the gap of a compound of divalent Eu or closes it, and its volume can be 5% too small. It also binds trivalent Eu too weakly, by about 0.6 eV for each Eu atom beyond its usual error, in our test against measurement.", "Beside the open 4f shell of trivalent Ce, Eu or Yb, the gap in r²SCAN usually opens at the 4f levels, and was 4 to 8 times too narrow in our tests on five oxides.", "r²SCAN can choose the wrong magnetic order, or give one to a crystal that really has none."], "caution": "The crystal's structure or ground state is in some doubt; see the notes after the results.", "values": {"mean_charges_e": {"Ba": 1.59, "Eu": 2.07, "Sb": 3.04, "O": -1.38}, "mean_basin_volumes_Å3": {"Ba": 23.4, "Eu": 14.2, "Sb": 8.8, "O": 14.1}}, "structure": {"cell": {"a": 8.514}, "sites": [["Ba", "8c", 0.25, 0.25, 0.25], ["Eu", "4a", 0, 0, 0], ["Sb", "4b", 0.5, 0.5, 0.5], ["O", "24e", 0.2663, 0, 0]], "relaxed_in": "r²SCAN", "starting_structure": "a measured one from the Crystallography Open Database"}, "ground_state": {"method": "r²SCAN", "program": "our DFT code", "energy_above_hull_meV_per_atom": 0, "magnetic_order": "ferromagnetic", "kind_of_order_is_decided_in_this_method": false}, "notes_on_the_results": {"notes": ["The remaining notes are on the crystal's structure and ground state.", "Its Eu has a moment of about 6 μB, which marks it as trivalent, or nearly so. The real trivalent ion has no moment in its ground state, since its orbital moment, which is left out here, cancels its spin. r²SCAN also puts its one empty majority-spin 4f level at or just above the Fermi level, which closes any real gap or makes it far too narrow.", "The magnetic order is undecided, since the lowest states are too close to rank with confidence.", "The gap depends on the order: in r²SCAN and on the same k-points, another state, with opposed spins and no net moment, has a gap that is 0.15 eV wider.", "A distortion to a lower symmetry strains the crystal by up to 0.3%, which is averaged out in the structure that is given."]}, "run_times": {"this_property": ["Our DFT code, r²SCAN single point with Bader charges (10 atoms, 6×6×6 k-mesh, spin-polarised): 41 s on 4 vCPUs (AMD EPYC)."]}}